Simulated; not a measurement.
{"material": "amorphous As₈Se₅₆Te₃₆", "family": "infrared chalcogenide glasses", "design": {"base": "Se", "second": "Te", "second_percent": 36, "third": "As", "third_percent": 8, "fourth": null, "fourth_percent": 0}, "nominal_atomic_percent": {"As": 8.0, "Se": 56.0, "Te": 36.0}, "method": "One cell of this glass. A learned potential (a NEP) made a melt of about 100 atoms at 1400 K. The DFT code then cooled it on r²SCAN+rVV10's own forces, from 1200 to 300 K at 14 K/ps under 0.3 GPa, at Γ, with large-core PAW datasets, a cutoff of 300 eV, a smearing of 0.15 eV, steps of 10 fs and a loose convergence of the electrons. It then relaxed the atoms and the volume at 0 K, with its usual datasets. One cell's values scatter about the glass's. The load was chosen to bring six trial glasses near their measured densities when a learned potential cooled them. So fast a quench leaves more disorder than a real glass has, and the composition may really crystallise or unmix. The DFT code calculated the cells in r²SCAN+rVV10 at Γ, without spin. A cell counts as relaxed if no force is over 0.15 eV/Å. A learned potential proposes how the ions follow a strain or a field, and directions in which it slides are pinned. That can leave one cell's modulus a fifth too high. The moduli are Voigt's averages, an upper bound. Neighbours are counted within 0.4 Å of the sum of their covalent radii but not across four-membered rings, and their means are over the atoms. The mean bond length averages each kind of bond's median. The formation energy is from the elements' crystals, in the same build and at the same cutoff but on their own k-meshes, with no correction. The electrons' responses are plain r²SCAN's. ε∞ and the Born charges are by perturbation theory, on a shifted 2×2×2 mesh. The spectrum is the DFT code's, of independent electrons on a 2×2×2 mesh, with the empty bands raised by HSE06's shift. Tauc's line is fitted where α is 100,000 to 400,000 per cm. The index is at 1550 nm, from that spectrum alone. The index leaves out the defects' absorption, below the Tauc gap or under 0.25 eV in r²SCAN. From that cut up to the foot of the range of Tauc's fit, or to 0.2 eV above the cut if that is higher, ε₂ is capped by a curve of Tauc's form, (1 − cut/E)², which is scaled to meet the spectrum there, so that ε₂ falls to zero with no step. That shape is a choice. The cut, and the share of ε₂ that the cap keeps, are the whole glass's. A nearly gapless cell's index can be a fifth from the others'. In plain r²SCAN this cell's gap is 0.59 eV at Γ, but 0.51 eV on the spectrum's mesh, so a gap at Γ overstates its band gap.", "check_against_measurements": "None of these values has been checked against measurements.", "atoms_in_the_cell": {"As": 8, "Se": 56, "Te": 36}, "density_g_per_cm3": 4.896, "youngs_modulus_gpa": null, "mean_coordination": 2.16, "mean_bond_length_angstrom": 2.534, "formation_energy_ev_per_atom": 0.061, "static_dielectric_constant": 16.37, "refractive_index": 3.258, "tauc_gap_ev": 1.033, "bulk_modulus_gpa": null, "shear_modulus_gpa": null, "electronic_dielectric_constant": 11.004, "hse06_gap_between_levels_at_gamma_ev": 0.883, "failures": [], "structure_relaxed_by_dft": {"cubic_cell_side_angstrom": 14.83, "positions_angstrom": {"As": [[2.581, 4.229, 9.897], [5.214, 12.662, 2.85], [12.678, 12.279, 5.714], [7.825, 14.713, 3.44], [12.069, 5.872, 9.663], [8.273, 8.136, 1.504], [14.114, 10.966, 8.684], [13.899, 1.554, 14.367]], "Se": [[2.408, 10.712, 6.555], [12.487, 10.251, 7.011], [8.293, 3.671, 2.869], [13.566, 2.893, 12.457], [6.973, 13.633, 10.884], [2.6, 3.915, 12.239], [11.249, 3.611, 1.753], [0.245, 10.848, 12.479], [5.666, 13.671, 0.711], [13.961, 13.18, 0.837], [12.678, 3.85, 5.19], [14.801, 3.214, 1.02], [14.698, 11.747, 4.375], [4.632, 1.363, 4.12], [1.798, 7.576, 11.181], [13.203, 9.989, 13.652], [0.295, 13.018, 7.754], [7.492, 8.852, 3.715], [6.742, 9.702, 0.391], [3.476, 14.14, 3.765], [11.211, 13.771, 3.136], [1.403, 13.419, 0.105], [5.342, 6.108, 2.764], [14.615, 0.671, 4.105], [3.995, 0.583, 13.481], [14.011, 5.37, 3.928], [10.343, 9.34, 1.309], [10.949, 11.658, 4.181], [13.846, 14.818, 8.683], [8.751, 6.573, 8.871], [5.718, 6.234, 14.293], [6.44, 4.526, 4.1], [12.403, 11.899, 10.095], [7.047, 1.415, 8.663], [6.506, 0.672, 5.34], [13.878, 7.936, 14.584], [9.94, 0.442, 4.432], [9.336, 7.317, 12.945], [13.605, 7.741, 9.367], [3.302, 4.864, 2.333], [12.065, 2.526, 9.741], [8.388, 3.816, 11.363], [8.905, 8.844, 9.439], [13.646, 4.176, 9.009], [10.907, 13.726, 13.436], [4.506, 7.367, 8.743], [1.825, 11.221, 14.178], [3.754, 2.449, 0.107], [10.708, 6.154, 7.636], [3.364, 5.371, 5.98], [3.328, 11.305, 2.232], [7.469, 1.698, 1.868], [5.712, 7.089, 12.048], [4.198, 9.264, 3.063], [8.76, 12.3, 9.907], [10.202, 6.253, 3.904]], "Te": [[8.212, 13.533, 0.106], [11.414, 1.336, 0.649], [5.922, 3.722, 14.305], [14.558, 2.366, 5.996], [5.206, 4.922, 9.489], [13.966, 10.983, 2.094], [4.505, 12.147, 6.27], [3.0, 1.647, 9.46], [8.171, 11.306, 5.916], [10.847, 1.843, 7.592], [13.222, 5.417, 13.365], [13.689, 13.879, 11.027], [6.178, 10.355, 7.591], [10.478, 5.333, 14.571], [1.32, 5.972, 13.103], [10.634, 8.775, 11.356], [11.755, 7.334, 2.101], [8.481, 3.226, 7.6], [1.926, 8.347, 3.943], [9.525, 8.366, 5.226], [3.835, 8.775, 12.164], [1.404, 1.541, 2.328], [8.249, 11.039, 13.696], [4.986, 7.358, 6.247], [10.096, 0.506, 11.723], [4.801, 3.539, 7.054], [9.45, 2.591, 13.478], [2.856, 12.549, 10.225], [13.738, 7.537, 5.278], [1.732, 6.776, 1.702], [5.107, 12.196, 11.796], [6.4, 2.265, 11.088], [0.43, 6.998, 7.554], [2.867, 9.989, 9.001], [9.234, 13.26, 7.631], [2.042, 0.545, 11.804]]}}, "notes_on_the_results": {"why_null": "Values of youngs_modulus_gpa, bulk_modulus_gpa and shear_modulus_gpa that aren't known to be sound are left out."}, "run_times": ["melt and quench on a learned NEP in LAMMPS, and an anneal on PET-MAD-S 1.6, of which only 4 hot melts are used here, 6 runs (100 atoms): 935 to 1,056 s each on 4 vCPUs (AMD EPYC).", "r²SCAN+rVV10 dynamics in the DFT code, for one of a quench's four stages, 16 runs (100 atoms): 181 to 380 s each on one H100.", "r²SCAN+rVV10 relaxation, 4 runs (100 atoms): 770 to 959 s each on 8 vCPUs (Intel Xeon).", "r²SCAN optical spectrum and HSE06 levels in the DFT code, 4 runs (100 atoms): 134 to 381 s each on 16 vCPUs (AMD EPYC, Intel Xeon).", "r²SCAN+rVV10 elastic constants in the DFT code, with the ions' moves proposed by the learned potential PET-MAD-S 1.6, 4 runs (100 atoms): 248 to 411 s each on 16 vCPUs (AMD EPYC, Intel Xeon).", "r²SCAN response to a field in the DFT code, 4 runs (100 atoms): 25 to 38 s each on one H100.", "r²SCAN+rVV10 force constants in the DFT code, along moves proposed by the learned potential PET-MAD-S 1.6, 4 runs (100 atoms): 202 to 280 s each on 16 vCPUs (AMD EPYC, Intel Xeon)."]}